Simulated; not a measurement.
{"formula": "TlAuThTe3", "space_group": "Cmcm", "property": "band gap", "method": {"name": "HSE06, without phonons or spin–orbit coupling, but for the values that name the coupling", "program": "dft", "known_error": "In our tests on 56 compounds of Tl, Pb or Bi, HSE06 without spin–orbit coupling missed the measured gap by 0.5 eV on average, and was usually too wide."}, "notes": ["The change that spin–orbit coupling makes to the gap is from HSE06 made self-consistent with it.", "In our tests on 16 gaps under 4 eV, HSE06 with the coupling was 0.2 eV narrower than measured on average, and it can be 1 eV narrower in an ionic crystal.", "Coordinates of k are in the reciprocal axes of the conventional cell."], "structure": {"cell": {"a": 4.4, "b": 15.314, "c": 11.403}, "sites": [["Tl", "4c", 0, 0.2401, 0.25], ["Au", "4c", 0, 0.532, 0.25], ["Th", "4a", 0, 0, 0], ["Te", "4c", 0, 0.9169, 0.25], ["Te", "8f", 0, 0.3591, 0.556]], "relaxed_in": "r²SCAN+rVV10", "starting_structure": "a calculated one from the Open Quantum Materials Database"}, "values": {"band_gap_eV": 1.54, "gap_type": "direct", "valence_top_at": "zone-boundary point k = (0, 1, 0)", "conduction_bottom_at": "zone-boundary point k = (0, 1, 0)", "least_direct_gap_eV": 1.54, "band_gap_with_spin_orbit_eV": 1.37, "gap_type_with_spin_orbit": "indirect", "least_direct_gap_with_spin_orbit_eV": 1.44}, "ground_state": {"method": "r²SCAN+rVV10", "program": "dft", "energy_above_hull_meV_per_atom": 0, "band_gap_eV": 1.33, "band_gap_with_spin_orbit_eV": 1.13, "magnetic_order": "none"}, "run_times": {"this_property": ["HSE06 single point with band energies (12 atoms, 48 k-points, bands at 1 k-point): 27 s on 32 vCPUs (Intel Xeon).", "HSE06 single point with band energies (12 atoms, 12 k-points, bands at 2 k-points): 21 s on 16 vCPUs (Intel Xeon).", "HSE06+SOC single point with band energies (12 atoms, 12 k-points, bands at 2 k-points): 81 s on 32 vCPUs (Intel Xeon).", "Together these used 63 vCPU-minutes."]}}